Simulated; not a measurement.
{"series": "A molecule breaks one of a surface atom's bonds (the etchant: H₂O; the proton's relay: NH₃; the surface: Ge(110), with one H on each top Ge atom; the site: 1; the atom's end groups at first: (OH); the kind of bond: one to the solid; the earlier steps' gas: H₂O)", "what_changes": "the number of earlier steps on that atom, and where an atom has unlike bonds the one that breaks", "about": "These values are gathered from the members' own records, and the series may have further members that aren't given here. A pair of members is compared in the methods that have both. The methods disagree on it if two put it in opposite orders, each by more than any stated margin, and it's otherwise too close to tell if one is within that margin. Signs are counted likewise. A percentage is null where the mean size is within the margin. Agreement between methods doesn't show that they're right.", "quantities": [{"quantity": "the barrier from the lowest earlier minimum on the surface to the saddle, in eV", "methods_and_checks": ["Plane-wave PAW DFT on slabs in VASP 6.6.1, with no zero-point terms. A learned potential proposed the structures, r²SCAN+rVV10 converged them, and any other method is a single point on those. Where 17 saddles from the same search were set against experiments, mostly for small molecules on silicon and metals, r²SCAN+rVV10's energy from the gas was off by 0.38 eV on average (70% of their mean size), and too low in 16. Against seven measured activation energies of eliminations from silanes, halodisilanes and germanes in the gas, r²SCAN+rVV10 with zero-point terms was off by 0.18 eV on average (8%), and missed our mark on the changes between like reactions (0.28 eV off, or about 100% of their mean size). On those molecules ωB97M-V (7%) and CCSD(T) (5%) met our marks. The highest step of one atom's removal didn't predict the measured activation energies of eight whole etches of Si and SiO₂, and missed our mark. Three of those, all by halogens or their atoms, had a stage for which no path to a stable product was found, and the other five were off by 0.8 eV on average (about 80%). These checks, and any counts of repeated searches, are from calculations in our DFT code, another code. The quickest 26 of 28 steps that were searched afresh in both codes had the same sort of outcome, though in one a search found only a part of the path. Their r²SCAN+rVV10 barriers and other energies differed by a mean 0.018 eV (under 2%), and by at most 0.05 eV but for two reaction energies (0.13 and 0.28 eV), whose searches probably found different products. The other 2 weren't compared. RPBE has no dispersion term, so can put a state that dispersion binds, as it does a large adsorbed molecule, far too high. The methods' agreement is therefore also counted without it. A value “on a cluster” is a hybrid's on the slab, corrected to the named method on a cluster that is cut from it, and so isn't independent of that hybrid's."], "members": [{"member": "0, (*Ge)(*GeH)₂Ge(OH), bond to *Ge (a back bond)", "note": "Only a later part of the step has a saddle."}, {"member": "0, (*Ge)(*GeH)₂Ge(OH), bond to *GeH (a chain bond)", "r²SCAN+rVV10": 1.96, "HSE06-D3(BJ)": 2.13, "rev-vdW-DF2": 1.94, "RPBE": 2.42, "ωB97M-V on a cluster": 2.16}, {"member": "1, (*Ge)(*GeH)Ge(OH)₂, bond to *GeH (a chain bond)", "note": "Earlier steps pressed their atoms into a tight place, and the value includes the relief of any strain there.", "r²SCAN+rVV10": 1.65, "HSE06-D3(BJ)": 1.8, "rev-vdW-DF2": 1.58, "RPBE": 1.94, "ωB97M-V on a cluster": 1.84}, {"member": "2, (*Ge)Ge(OH)₃, bond to *Ge (a back bond)", "note": "Earlier steps left its group in a pit, and the value includes the relief of any strain there.", "r²SCAN+rVV10": 0.82, "HSE06-D3(BJ)": 0.94, "rev-vdW-DF2": 0.86, "RPBE": 1.27, "ωB97M-V on a cluster": 0.99}], "agreement": {"margin": 0.03, "all methods but RPBE and ωB97M-V on a cluster": {"on_each_member's_sign": {"agree": 3, "disagree": 0}, "on_each_pair's_order": {"agree": 3, "disagree": 0}}, "all methods": {"on_each_member's_sign": {"agree": 3, "disagree": 0}, "on_each_pair's_order": {"agree": 3, "disagree": 0}}, "HSE06-D3(BJ) against r²SCAN+rVV10": {"on_each_member's_sign": {"agree": 3, "disagree": 0}, "on_each_pair's_order": {"agree": 3, "disagree": 0}, "mean_difference": 0.147, "mean_absolute_difference_as_percent_of_the_mean_size": 9.9, "mean_absolute_difference_in_changes_between_members_as_percent_of_their_mean_size": 4.4}, "rev-vdW-DF2 against r²SCAN+rVV10": {"on_each_member's_sign": {"agree": 3, "disagree": 0}, "on_each_pair's_order": {"agree": 3, "disagree": 0}, "mean_difference": -0.0167, "mean_absolute_difference_as_percent_of_the_mean_size": 2.9, "mean_absolute_difference_in_changes_between_members_as_percent_of_their_mean_size": 9.6}, "RPBE against r²SCAN+rVV10": {"on_each_member's_sign": {"agree": 3, "disagree": 0}, "on_each_pair's_order": {"agree": 3, "disagree": 0}, "mean_difference": 0.4, "mean_absolute_difference_as_percent_of_the_mean_size": 27.1, "mean_absolute_difference_in_changes_between_members_as_percent_of_their_mean_size": 14.9}, "ωB97M-V on a cluster against r²SCAN+rVV10": {"on_each_member's_sign": {"agree": 3, "disagree": 0}, "on_each_pair's_order": {"agree": 3, "disagree": 0}, "mean_difference": 0.187, "mean_absolute_difference_as_percent_of_the_mean_size": 12.6, "mean_absolute_difference_in_changes_between_members_as_percent_of_their_mean_size": 2.6}}}, {"quantity": "the largest rise on the whole way from the reactants to the products, any desorption included, in eV", "methods_and_checks": ["Plane-wave PAW DFT on slabs in VASP 6.6.1, with no zero-point terms. A learned potential proposed the structures, r²SCAN+rVV10 converged them, and any other method is a single point on those. Where 17 saddles from the same search were set against experiments, mostly for small molecules on silicon and metals, r²SCAN+rVV10's energy from the gas was off by 0.38 eV on average (70% of their mean size), and too low in 16. Against seven measured activation energies of eliminations from silanes, halodisilanes and germanes in the gas, r²SCAN+rVV10 with zero-point terms was off by 0.18 eV on average (8%), and missed our mark on the changes between like reactions (0.28 eV off, or about 100% of their mean size). On those molecules ωB97M-V (7%) and CCSD(T) (5%) met our marks. The highest step of one atom's removal didn't predict the measured activation energies of eight whole etches of Si and SiO₂, and missed our mark. Three of those, all by halogens or their atoms, had a stage for which no path to a stable product was found, and the other five were off by 0.8 eV on average (about 80%). These checks, and any counts of repeated searches, are from calculations in our DFT code, another code. The quickest 26 of 28 steps that were searched afresh in both codes had the same sort of outcome, though in one a search found only a part of the path. Their r²SCAN+rVV10 barriers and other energies differed by a mean 0.018 eV (under 2%), and by at most 0.05 eV but for two reaction energies (0.13 and 0.28 eV), whose searches probably found different products. The other 2 weren't compared. RPBE has no dispersion term, so can put a state that dispersion binds, as it does a large adsorbed molecule, far too high. The methods' agreement is therefore also counted without it. A value “on a cluster” is a hybrid's on the slab, corrected to the named method on a cluster that is cut from it, and so isn't independent of that hybrid's."], "members": [{"member": "0, (*Ge)(*GeH)₂Ge(OH), bond to *Ge (a back bond)", "note": "Only a later part of the step has a saddle."}, {"member": "0, (*Ge)(*GeH)₂Ge(OH), bond to *GeH (a chain bond)", "r²SCAN+rVV10": 1.96, "HSE06-D3(BJ)": 2.13, "rev-vdW-DF2": 1.94, "RPBE": 2.42, "ωB97M-V on a cluster": 2.16}, {"member": "1, (*Ge)(*GeH)Ge(OH)₂, bond to *GeH (a chain bond)", "note": "Earlier steps pressed their atoms into a tight place, and the value includes the relief of any strain there.", "r²SCAN+rVV10": 1.65, "HSE06-D3(BJ)": 1.8, "rev-vdW-DF2": 1.58, "RPBE": 1.94, "ωB97M-V on a cluster": 1.84}, {"member": "2, (*Ge)Ge(OH)₃, bond to *Ge (a back bond)", "note": "Earlier steps left its group in a pit, and the value includes the relief of any strain there.", "r²SCAN+rVV10": 0.82, "HSE06-D3(BJ)": 0.94, "rev-vdW-DF2": 0.86, "RPBE": 1.27, "ωB97M-V on a cluster": 0.99}], "agreement": {"margin": 0.03, "all methods but RPBE and ωB97M-V on a cluster": {"on_each_member's_sign": {"agree": 3, "disagree": 0}, "on_each_pair's_order": {"agree": 3, "disagree": 0}}, "all methods": {"on_each_member's_sign": {"agree": 3, "disagree": 0}, "on_each_pair's_order": {"agree": 3, "disagree": 0}}, "HSE06-D3(BJ) against r²SCAN+rVV10": {"on_each_member's_sign": {"agree": 3, "disagree": 0}, "on_each_pair's_order": {"agree": 3, "disagree": 0}, "mean_difference": 0.147, "mean_absolute_difference_as_percent_of_the_mean_size": 9.9, "mean_absolute_difference_in_changes_between_members_as_percent_of_their_mean_size": 4.4}, "rev-vdW-DF2 against r²SCAN+rVV10": {"on_each_member's_sign": {"agree": 3, "disagree": 0}, "on_each_pair's_order": {"agree": 3, "disagree": 0}, "mean_difference": -0.0167, "mean_absolute_difference_as_percent_of_the_mean_size": 2.9, "mean_absolute_difference_in_changes_between_members_as_percent_of_their_mean_size": 9.6}, "RPBE against r²SCAN+rVV10": {"on_each_member's_sign": {"agree": 3, "disagree": 0}, "on_each_pair's_order": {"agree": 3, "disagree": 0}, "mean_difference": 0.4, "mean_absolute_difference_as_percent_of_the_mean_size": 27.1, "mean_absolute_difference_in_changes_between_members_as_percent_of_their_mean_size": 14.9}, "ωB97M-V on a cluster against r²SCAN+rVV10": {"on_each_member's_sign": {"agree": 3, "disagree": 0}, "on_each_pair's_order": {"agree": 3, "disagree": 0}, "mean_difference": 0.187, "mean_absolute_difference_as_percent_of_the_mean_size": 12.6, "mean_absolute_difference_in_changes_between_members_as_percent_of_their_mean_size": 2.6}}}, {"quantity": "the saddle's energy from the gas, in eV", "methods_and_checks": ["Plane-wave PAW DFT on slabs in VASP 6.6.1, with no zero-point terms. A learned potential proposed the structures, r²SCAN+rVV10 converged them, and any other method is a single point on those. Where 17 saddles from the same search were set against experiments, mostly for small molecules on silicon and metals, r²SCAN+rVV10's energy from the gas was off by 0.38 eV on average (70% of their mean size), and too low in 16. Against seven measured activation energies of eliminations from silanes, halodisilanes and germanes in the gas, r²SCAN+rVV10 with zero-point terms was off by 0.18 eV on average (8%), and missed our mark on the changes between like reactions (0.28 eV off, or about 100% of their mean size). On those molecules ωB97M-V (7%) and CCSD(T) (5%) met our marks. The highest step of one atom's removal didn't predict the measured activation energies of eight whole etches of Si and SiO₂, and missed our mark. Three of those, all by halogens or their atoms, had a stage for which no path to a stable product was found, and the other five were off by 0.8 eV on average (about 80%). These checks, and any counts of repeated searches, are from calculations in our DFT code, another code. The quickest 26 of 28 steps that were searched afresh in both codes had the same sort of outcome, though in one a search found only a part of the path. Their r²SCAN+rVV10 barriers and other energies differed by a mean 0.018 eV (under 2%), and by at most 0.05 eV but for two reaction energies (0.13 and 0.28 eV), whose searches probably found different products. The other 2 weren't compared. RPBE has no dispersion term, so can put a state that dispersion binds, as it does a large adsorbed molecule, far too high. The methods' agreement is therefore also counted without it. A value “on a cluster” is a hybrid's on the slab, corrected to the named method on a cluster that is cut from it, and so isn't independent of that hybrid's."], "members": [{"member": "0, (*Ge)(*GeH)₂Ge(OH), bond to *Ge (a back bond)", "note": "Only a later part of the step has a saddle."}, {"member": "0, (*Ge)(*GeH)₂Ge(OH), bond to *GeH (a chain bond)", "r²SCAN+rVV10": 1.07, "HSE06-D3(BJ)": 1.3, "rev-vdW-DF2": 1.11, "RPBE": 2.09, "ωB97M-V on a cluster": 1.39}, {"member": "1, (*Ge)(*GeH)Ge(OH)₂, bond to *GeH (a chain bond)", "note": "Earlier steps pressed their atoms into a tight place, and the value includes the relief of any strain there.", "r²SCAN+rVV10": 0.64, "HSE06-D3(BJ)": 0.87, "rev-vdW-DF2": 0.62, "RPBE": 1.57, "ωB97M-V on a cluster": 0.93}, {"member": "2, (*Ge)Ge(OH)₃, bond to *Ge (a back bond)", "note": "Earlier steps left its group in a pit, and the value includes the relief of any strain there.", "r²SCAN+rVV10": -0.2, "HSE06-D3(BJ)": -0.04, "rev-vdW-DF2": -0.12, "RPBE": 0.82, "ωB97M-V on a cluster": 0.07}], "agreement": {"margin": 0.03, "all methods but RPBE and ωB97M-V on a cluster": {"on_each_member's_sign": {"agree": 3, "disagree": 0}, "on_each_pair's_order": {"agree": 3, "disagree": 0}}, "all methods": {"on_each_member's_sign": {"agree": 2, "disagree": 1}, "on_each_pair's_order": {"agree": 3, "disagree": 0}}, "HSE06-D3(BJ) against r²SCAN+rVV10": {"on_each_member's_sign": {"agree": 3, "disagree": 0}, "on_each_pair's_order": {"agree": 3, "disagree": 0}, "mean_difference": 0.207, "mean_absolute_difference_as_percent_of_the_mean_size": 32.5, "mean_absolute_difference_in_changes_between_members_as_percent_of_their_mean_size": 5.5}, "rev-vdW-DF2 against r²SCAN+rVV10": {"on_each_member's_sign": {"agree": 3, "disagree": 0}, "on_each_pair's_order": {"agree": 3, "disagree": 0}, "mean_difference": 0.0333, "mean_absolute_difference_as_percent_of_the_mean_size": 7.3, "mean_absolute_difference_in_changes_between_members_as_percent_of_their_mean_size": 7.9}, "RPBE against r²SCAN+rVV10": {"on_each_member's_sign": {"agree": 2, "disagree": 1}, "on_each_pair's_order": {"agree": 3, "disagree": 0}, "mean_difference": 0.99, "mean_absolute_difference_as_percent_of_the_mean_size": 155.5, "mean_absolute_difference_in_changes_between_members_as_percent_of_their_mean_size": 7.1}, "ωB97M-V on a cluster against r²SCAN+rVV10": {"on_each_member's_sign": {"agree": 2, "disagree": 1}, "on_each_pair's_order": {"agree": 3, "disagree": 0}, "mean_difference": 0.293, "mean_absolute_difference_as_percent_of_the_mean_size": 46.1, "mean_absolute_difference_in_changes_between_members_as_percent_of_their_mean_size": 3.9}}}, {"quantity": "the adsorption energy, in eV", "methods_and_checks": ["Plane-wave PAW DFT on slabs in VASP 6.6.1, with no zero-point terms. A learned potential proposed the structures, r²SCAN+rVV10 converged them, and any other method is a single point on those. Where 17 saddles from the same search were set against experiments, mostly for small molecules on silicon and metals, r²SCAN+rVV10's energy from the gas was off by 0.38 eV on average (70% of their mean size), and too low in 16. Against seven measured activation energies of eliminations from silanes, halodisilanes and germanes in the gas, r²SCAN+rVV10 with zero-point terms was off by 0.18 eV on average (8%), and missed our mark on the changes between like reactions (0.28 eV off, or about 100% of their mean size). On those molecules ωB97M-V (7%) and CCSD(T) (5%) met our marks. The highest step of one atom's removal didn't predict the measured activation energies of eight whole etches of Si and SiO₂, and missed our mark. Three of those, all by halogens or their atoms, had a stage for which no path to a stable product was found, and the other five were off by 0.8 eV on average (about 80%). These checks, and any counts of repeated searches, are from calculations in our DFT code, another code. The quickest 26 of 28 steps that were searched afresh in both codes had the same sort of outcome, though in one a search found only a part of the path. Their r²SCAN+rVV10 barriers and other energies differed by a mean 0.018 eV (under 2%), and by at most 0.05 eV but for two reaction energies (0.13 and 0.28 eV), whose searches probably found different products. The other 2 weren't compared. RPBE has no dispersion term, so can put a state that dispersion binds, as it does a large adsorbed molecule, far too high. The methods' agreement is therefore also counted without it. A value “on a cluster” is a hybrid's on the slab, corrected to the named method on a cluster that is cut from it, and so isn't independent of that hybrid's."], "members": [{"member": "0, (*Ge)(*GeH)₂Ge(OH), bond to *Ge (a back bond)", "note": "Its own record lists a doubt. Its path starts with one bond already parted, for which no saddle was located.", "r²SCAN+rVV10": -0.9, "HSE06-D3(BJ)": -0.85, "rev-vdW-DF2": -0.85, "RPBE": -0.34, "ωB97M-V on a cluster": -0.79}, {"member": "0, (*Ge)(*GeH)₂Ge(OH), bond to *GeH (a chain bond)", "r²SCAN+rVV10": -0.89, "HSE06-D3(BJ)": -0.84, "rev-vdW-DF2": -0.83, "RPBE": -0.33, "ωB97M-V on a cluster": -0.77}, {"member": "1, (*Ge)(*GeH)Ge(OH)₂, bond to *GeH (a chain bond)", "note": "Earlier steps pressed their atoms into a tight place, and the value includes the relief of any strain there.", "r²SCAN+rVV10": -1.0, "HSE06-D3(BJ)": -0.93, "rev-vdW-DF2": -0.96, "RPBE": -0.37, "ωB97M-V on a cluster": -0.91}, {"member": "2, (*Ge)Ge(OH)₃, bond to *Ge (a back bond)", "note": "Earlier steps left its group in a pit, and the value includes the relief of any strain there.", "r²SCAN+rVV10": -1.02, "HSE06-D3(BJ)": -0.98, "rev-vdW-DF2": -0.98, "RPBE": -0.45, "ωB97M-V on a cluster": -0.92}], "agreement": {"margin": 0.03, "all methods but RPBE and ωB97M-V on a cluster": {"on_each_member's_sign": {"agree": 4, "disagree": 0}, "on_each_pair's_order": {"agree": 4, "disagree": 0, "too_close_to_tell": 2}}, "all methods": {"on_each_member's_sign": {"agree": 4, "disagree": 0}, "on_each_pair's_order": {"agree": 3, "disagree": 0, "too_close_to_tell": 3}}, "HSE06-D3(BJ) against r²SCAN+rVV10": {"on_each_member's_sign": {"agree": 4, "disagree": 0}, "on_each_pair's_order": {"agree": 4, "disagree": 0, "too_close_to_tell": 2}, "mean_difference": 0.0525, "mean_absolute_difference_as_percent_of_the_mean_size": 5.5, "mean_absolute_difference_in_changes_between_members_as_percent_of_their_mean_size": 18.4}, "rev-vdW-DF2 against r²SCAN+rVV10": {"on_each_member's_sign": {"agree": 4, "disagree": 0}, "on_each_pair's_order": {"agree": 4, "disagree": 0, "too_close_to_tell": 2}, "mean_difference": 0.0475, "mean_absolute_difference_as_percent_of_the_mean_size": 5.0, "mean_absolute_difference_in_changes_between_members_as_percent_of_their_mean_size": 14.3}, "RPBE against r²SCAN+rVV10": {"on_each_member's_sign": {"agree": 4, "disagree": 0}, "on_each_pair's_order": {"agree": 3, "disagree": 0, "too_close_to_tell": 3}, "mean_difference": 0.58, "mean_absolute_difference_as_percent_of_the_mean_size": 60.9, "mean_absolute_difference_in_changes_between_members_as_percent_of_their_mean_size": 44.9}, "ωB97M-V on a cluster against r²SCAN+rVV10": {"on_each_member's_sign": {"agree": 4, "disagree": 0}, "on_each_pair's_order": {"agree": 4, "disagree": 0, "too_close_to_tell": 2}, "mean_difference": 0.105, "mean_absolute_difference_as_percent_of_the_mean_size": 11.0, "mean_absolute_difference_in_changes_between_members_as_percent_of_their_mean_size": 20.4}}}, {"quantity": "the reaction energy, in eV", "methods_and_checks": ["Plane-wave PAW DFT on slabs in VASP 6.6.1, with no zero-point terms. A learned potential proposed the structures, r²SCAN+rVV10 converged them, and any other method is a single point on those. Where 17 saddles from the same search were set against experiments, mostly for small molecules on silicon and metals, r²SCAN+rVV10's energy from the gas was off by 0.38 eV on average (70% of their mean size), and too low in 16. Against seven measured activation energies of eliminations from silanes, halodisilanes and germanes in the gas, r²SCAN+rVV10 with zero-point terms was off by 0.18 eV on average (8%), and missed our mark on the changes between like reactions (0.28 eV off, or about 100% of their mean size). On those molecules ωB97M-V (7%) and CCSD(T) (5%) met our marks. The highest step of one atom's removal didn't predict the measured activation energies of eight whole etches of Si and SiO₂, and missed our mark. Three of those, all by halogens or their atoms, had a stage for which no path to a stable product was found, and the other five were off by 0.8 eV on average (about 80%). These checks, and any counts of repeated searches, are from calculations in our DFT code, another code. The quickest 26 of 28 steps that were searched afresh in both codes had the same sort of outcome, though in one a search found only a part of the path. Their r²SCAN+rVV10 barriers and other energies differed by a mean 0.018 eV (under 2%), and by at most 0.05 eV but for two reaction energies (0.13 and 0.28 eV), whose searches probably found different products. The other 2 weren't compared. RPBE has no dispersion term, so can put a state that dispersion binds, as it does a large adsorbed molecule, far too high. The methods' agreement is therefore also counted without it. A value “on a cluster” is a hybrid's on the slab, corrected to the named method on a cluster that is cut from it, and so isn't independent of that hybrid's."], "members": [{"member": "0, (*Ge)(*GeH)₂Ge(OH), bond to *Ge (a back bond)", "note": "Its own record lists a doubt.", "r²SCAN+rVV10": 0.3, "HSE06-D3(BJ)": 0.46, "rev-vdW-DF2": 0.31, "RPBE": 0.55, "ωB97M-V on a cluster": 0.34}, {"member": "0, (*Ge)(*GeH)₂Ge(OH), bond to *GeH (a chain bond)", "r²SCAN+rVV10": 0.88, "HSE06-D3(BJ)": 1.03, "rev-vdW-DF2": 0.98, "RPBE": 1.57, "ωB97M-V on a cluster": 0.93}, {"member": "1, (*Ge)(*GeH)Ge(OH)₂, bond to *GeH (a chain bond)", "note": "Earlier steps pressed their atoms into a tight place, and the value includes the relief of any strain there.", "r²SCAN+rVV10": 0.44, "HSE06-D3(BJ)": 0.58, "rev-vdW-DF2": 0.53, "RPBE": 1.11, "ωB97M-V on a cluster": 0.4}, {"member": "2, (*Ge)Ge(OH)₃, bond to *Ge (a back bond)", "note": "Earlier steps left its group in a pit, and the value includes the relief of any strain there.", "r²SCAN+rVV10": -0.74, "HSE06-D3(BJ)": -0.65, "rev-vdW-DF2": -0.68, "RPBE": -1.77, "ωB97M-V on a cluster": -0.81}], "agreement": {"margin": 0.03, "all methods but RPBE and ωB97M-V on a cluster": {"on_each_member's_sign": {"agree": 4, "disagree": 0}, "on_each_pair's_order": {"agree": 6, "disagree": 0}}, "all methods": {"on_each_member's_sign": {"agree": 4, "disagree": 0}, "on_each_pair's_order": {"agree": 6, "disagree": 0}}, "HSE06-D3(BJ) against r²SCAN+rVV10": {"on_each_member's_sign": {"agree": 4, "disagree": 0}, "on_each_pair's_order": {"agree": 6, "disagree": 0}, "mean_difference": 0.135, "mean_absolute_difference_as_percent_of_the_mean_size": 22.9, "mean_absolute_difference_in_changes_between_members_as_percent_of_their_mean_size": 4.4}, "rev-vdW-DF2 against r²SCAN+rVV10": {"on_each_member's_sign": {"agree": 4, "disagree": 0}, "on_each_pair's_order": {"agree": 6, "disagree": 0}, "mean_difference": 0.065, "mean_absolute_difference_as_percent_of_the_mean_size": 11.0, "mean_absolute_difference_in_changes_between_members_as_percent_of_their_mean_size": 6.0}, "RPBE against r²SCAN+rVV10": {"on_each_member's_sign": {"agree": 4, "disagree": 0}, "on_each_pair's_order": {"agree": 6, "disagree": 0}, "mean_difference": 0.145, "mean_absolute_difference_as_percent_of_the_mean_size": 111.9, "mean_absolute_difference_in_changes_between_members_as_percent_of_their_mean_size": 111.6}, "ωB97M-V on a cluster against r²SCAN+rVV10": {"on_each_member's_sign": {"agree": 4, "disagree": 0}, "on_each_pair's_order": {"agree": 6, "disagree": 0}, "mean_difference": -0.005, "mean_absolute_difference_as_percent_of_the_mean_size": 8.5, "mean_absolute_difference_in_changes_between_members_as_percent_of_their_mean_size": 8.8}}}]}